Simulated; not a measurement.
{"title": "Dissociative adsorption, on bare monoclinic HfO₂(-111): AlMe₂(OiPr) monomer dissociates at its bond to Me", "sort": "dissociative adsorption", "process": "Steps of this sort occur in chemical vapour and atomic layer deposition. These molecules and this surface are one of many combinations that were calculated for comparison, and need not be a working process.", "equation": "AlMe₂(OiPr) → AlMe(OiPr)* + Me*", "notation": "A star marks what is bound to the surface. Me is methyl and OiPr is isopropoxo. AlMe₂(OiPr) arrives as a monomer. Such compounds can form dimers or chains, and the energies leave out what it takes to part those.", "surface": "bare monoclinic HfO₂(-111)", "molecules": ["AlMe₂(OiPr), isopropoxodimethylaluminium (DMAI)"], "series": [{"series": "on several surfaces: AlMe₂(OiPr) monomer dissociates at its bond to Me", "what_changes": "the surface", "here": "bare monoclinic HfO₂(-111)"}, {"series": "on bare monoclinic HfO₂(-111): a precursor of Al dissociates at its bond to Me", "what_changes": "the rest of the precursor", "here": "AlMe₂(OiPr) monomer"}], "method": {"slab": "The slab was cut from the bulk crystal, with 3 trilayers, of which the lowest is held. Its back is bare and relaxed. The cell has r²SCAN+rVV10's own lattice constants. For this record DFT relaxed all but the 36 held atoms of the slab's 108 (Hf₃₆O₇₂), in a periodic cell of 11.87 by 12.09 Å at 114° (1.31 nm²) that is 27.5 Å high. Any DFT that went into making the slab beforehand, as for its lattice constants, was done in our DFT code, another plane-wave PAW code.", "dft": "Plane-wave PAW DFT in VASP 6.6.1, with a cutoff of 500 eV, the Γ point alone, Gaussian smearing of 0.01 eV and a dipole correction. Each gas is one molecule in a box, at the same cutoff. The PAW datasets are VASP's Al, C_GW_new, H_GW, Hf_sv_GW and O_GW_new, whose projectors are applied in real space on slabs. Structures were converged on r²SCAN+rVV10's own forces, to 0.03 eV/Å unless a doubt says otherwise, by our optimiser, in which a learned potential only chooses the next point. Each energy is then a single point from a fresh start, with its total moment held at a whole number. Where a closed shell on a slab had orbitals that polarise easily, or a narrow gap, a start with opposed moments was tried too, and a triplet if that won, if the gap was narrow or, in r²SCAN+rVV10, if one atom had filled and empty levels close together. A molecule with a small gap was tried at other total moments. Other methods began from r²SCAN+rVV10's moments, and on a slab kept an open shell's total. The lowest state is given, and that search can miss a lower one. The values in HSE06-D3(BJ), rev-vdW-DF2 and RPBE are such single points on r²SCAN+rVV10's structures, and not those methods' own minima or saddles. RPBE has no dispersion term, so can put a state that dispersion binds, as it does a large adsorbed molecule, far too high. Short launches in RPBE start each run, seed its spins, and print the charges of r²SCAN+rVV10's orbitals, which they then hold still. Their energies and forces, of which VASP can warn, aren't used.", "search": "Paths were searched with the potential PET-MAD (PET-MAD-S 1.6, learned from r²SCAN without spin), with D3(BJ) added. From 16 choices of reacting atoms it relaxed 224 poses with the bonds half made, tried to climb from 32 of them to saddles, and drove the bonds from 20 other starts, and found 24 paths, repeats included. The choices were of these sorts: with the molecule's Al brought to an O atom bonded to two Hf, and its C to a Hf atom bonded to six O, across the bond between those; with the molecule's Al brought to an O atom bonded to two Hf, and its C to a Hf atom bonded to six O; with the molecule's Al brought to an O atom bonded to three Hf, and its C to a Hf atom bonded to six O, across the bond between those; with the molecule's Al brought to an O atom bonded to three Hf, and its C to a Hf atom bonded to six O; with the molecule's Al brought to an O atom bonded to four Hf, and its C to a Hf atom bonded to six O; with the molecule's Al brought to an O atom bonded to four Hf, and its C to a Hf atom bonded to six O, across the bond between those. A second learned potential made 192 further searches for saddles and relaxed 200 poses of the adsorbed gas. The path that is given began as the second potential's proposal. 6 of the lowest paths were then tried in DFT. The record gives one that runs downhill from the gas if there is one, and otherwise the lowest, preferring those without side reactions. Each saddle has a negative curvature in DFT, and was followed down on both sides. A lower path, or another reaction altogether, may exist. Any barrier between the gas and the path's start wasn't searched for in DFT.", "zero_point_terms": "They are harmonic, from the vibrations of 18 atoms at and around the reacting bonds, with all the others held. Each is for r²SCAN+rVV10's own states, and needn't suit a method whose value is between others. None is given for a value whose free molecule isn't wholly among those atoms. DFT's are from central differences of 0.03 Å, which soften the turning of an X–H, so that a free H₂'s or HF's reads up to about 200i cm⁻¹. "}, "known_errors": ["This sort of step missed our check against measurements. Against 2 measured activation energies of water's and methanol's sticking on Si(001), with zero-point terms added, r²SCAN+rVV10 was off by 0.45 eV on average (123% of their mean size), and too low in each. On the same structures the error was 0.27 eV (74%) in HSE06-D3(BJ), 0.33 eV (92%) in rev-vdW-DF2, 0.15 eV (40%) in RPBE. An apparent activation energy of sticking is only a rough measure of the saddle's energy from the gas. No precursor was checked. These checks, and any counts of repeated searches, are from calculations in our DFT code, another code. On our DFT code's structures for 81 cases, VASP's barriers and energies differed from that code's by a mean 0.016 eV in r²SCAN+rVV10 (1.4% of their mean size), by 0.009 eV or less in HSE06-D3(BJ) and RPBE (under 1%), and by 0.031 eV in rev-vdW-DF2 (3%). In the 38 quickest of 64 cases that were repeated whole, r²SCAN+rVV10's values differed by a median 0.013 eV (1%). But three of those searches ended with another path or site, and had values up to fourfold, or 1.5 eV, apart.", "In 97 random steps of this kind, searched with one potential, a second search with twice the tries found a path more than 0.1 eV lower, or one with no barrier, in 16, where barriers averaged 0.9 eV. Three slower ones hadn't ended, and neither search can find a mechanism that wasn't among its routes.", "In our DFT code, a finer k-mesh moved barriers and reaction energies by under 0.01 eV on average (under 1%), and by 0.17 eV at most.", "Energies are electronic ones, extrapolated to no smearing, with no zero-point, thermal or entropy terms and no spin–orbit coupling. They hold for this slab and coverage, and the slab's size wasn't varied for this case."], "doubts": ["Some of these results are doubtful; see the notes after them."], "reacting_bonds": {"site_and_mechanism": "with the molecule's Al brought to an O atom bonded to two Hf, and its C to a Hf atom bonded to six O, across the bond between those", "bonds_to_form": ["Al109–O107", "C110–Hf97"], "bonds_to_break": ["Al109–C110"], "bonds_free_to_break_or_stay": ["O107–Hf97"]}, "outcome": "One saddle was found on the path.", "values": [{"quantity": "barrier", "definition": "The energy of the saddle less that of the adsorbed complex. The path itself starts 0.07 eV above the latter, and no barrier between those two was calculated.", "eV": {"r²SCAN+rVV10": 0.61, "HSE06-D3(BJ)": 0.58, "rev-vdW-DF2": 0.62, "RPBE": 0.83}, "agreement": "The slab's 3 methods with dispersion span 0.04 eV, or 7% of r²SCAN+rVV10's value.", "zero_point_term_to_add_eV": {"r²SCAN+rVV10": -0.02}}, {"quantity": "saddle's energy from the gas", "definition": "The energy of the saddle less that of the reactants apart. It's negative where the saddle lies below the gas's level.", "eV": {"r²SCAN+rVV10": -2.89, "HSE06-D3(BJ)": -3.0, "rev-vdW-DF2": -2.43, "RPBE": -0.64}, "agreement": "The slab's 3 methods with dispersion agree on the sign, and span 0.57 eV, or 20% of r²SCAN+rVV10's value. RPBE, without dispersion, has the same sign as r²SCAN+rVV10."}, {"quantity": "reverse barrier", "definition": "The energy of the saddle less that of the path's end.", "eV": {"r²SCAN+rVV10": 0.29, "HSE06-D3(BJ)": 0.32, "rev-vdW-DF2": 0.24, "RPBE": 0.24}, "agreement": "The slab's 3 methods with dispersion span 0.08 eV, or 28% of r²SCAN+rVV10's value.", "zero_point_term_to_add_eV": {"r²SCAN+rVV10": -0.02}}, {"quantity": "adsorption energy", "definition": "The energy of the adsorbed complex less that of the reactants apart. It's negative where the gas binds, before it reacts. Only places near the reacting sites were searched.", "eV": {"r²SCAN+rVV10": -3.5, "HSE06-D3(BJ)": -3.58, "rev-vdW-DF2": -3.05, "RPBE": -1.46}, "agreement": "The slab's 3 methods with dispersion agree on the sign, and span 0.53 eV, or 15% of r²SCAN+rVV10's value. RPBE, without dispersion, has the same sign as r²SCAN+rVV10."}, {"quantity": "reaction energy", "definition": "The energy of the path's end less that of the reactants apart. It's negative where the step releases energy. The product is the minimum in which this path ends, and may not be the lowest.", "eV": {"r²SCAN+rVV10": -3.19, "HSE06-D3(BJ)": -3.32, "rev-vdW-DF2": -2.67, "RPBE": -0.87}, "agreement": "The slab's 3 methods with dispersion agree on the sign, and span 0.65 eV, or 20% of r²SCAN+rVV10's value. RPBE, without dispersion, has the same sign as r²SCAN+rVV10."}], "rate_constants": {"about": "log₁₀ of rates in s⁻¹ over one saddle at one site, by harmonic transition-state theory. Each takes its method's energies, and r²SCAN+rVV10's quantum vibrations of the atoms that the zero-point terms cover, with those under 50 cm⁻¹ raised to that. The spread is that of the methods with dispersion. It isn't the whole error, since tunnelling, other paths, anharmonic motion and the other atoms' entropy are left out. None is given where a barrier is too low for the theory, or from a molecule that the method binds by under 3kT. They haven't been checked against measurements, and aren't rates of growth or etching.", "tables": [{"of": "From the adsorbed complex over the saddle. The molecule can desorb instead, so this doesn't rank gases by how readily they react.", "rates": [{"celsius": 100, "log10_per_second": {"r²SCAN+rVV10": 4.6, "HSE06-D3(BJ)": 5.0, "rev-vdW-DF2": 4.5, "RPBE": 1.7}, "spread_in_decades": 0.5}, {"celsius": 200, "log10_per_second": {"r²SCAN+rVV10": 6.3, "HSE06-D3(BJ)": 6.6, "rev-vdW-DF2": 6.2, "RPBE": 4.0}, "spread_in_decades": 0.4}, {"celsius": 300, "log10_per_second": {"r²SCAN+rVV10": 7.4, "HSE06-D3(BJ)": 7.7, "rev-vdW-DF2": 7.4, "RPBE": 5.5}, "spread_in_decades": 0.3}, {"celsius": 400, "log10_per_second": {"r²SCAN+rVV10": 8.2, "HSE06-D3(BJ)": 8.4, "rev-vdW-DF2": 8.2, "RPBE": 6.6}, "spread_in_decades": 0.2}]}, {"of": "Backwards from the path's end over the saddle.", "rates": [{"celsius": 100, "log10_per_second": {"r²SCAN+rVV10": 9.0, "HSE06-D3(BJ)": 8.6, "rev-vdW-DF2": 9.7, "RPBE": 9.7}, "spread_in_decades": 1.1}, {"celsius": 200, "log10_per_second": {"r²SCAN+rVV10": 9.8, "HSE06-D3(BJ)": 9.5, "rev-vdW-DF2": 10.3, "RPBE": 10.4}, "spread_in_decades": 0.8}, {"celsius": 300, "log10_per_second": {"r²SCAN+rVV10": 10.3, "HSE06-D3(BJ)": 10.1, "rev-vdW-DF2": 10.8, "RPBE": 10.8}, "spread_in_decades": 0.7}, {"celsius": 400, "log10_per_second": {"r²SCAN+rVV10": 10.7, "HSE06-D3(BJ)": 10.5, "rev-vdW-DF2": 11.1, "RPBE": 11.1}, "spread_in_decades": 0.6}]}]}, "notes": ["A separate search over sites and conformers found no product of this equation alone that lies more than 0.05 eV below this path's.", "In the potential, 2 of the 24 paths that were found reached the product with no saddle.", "HSE06-D3(BJ)'s exact exchange is on VASP's coarser grid (PRECFOCK = Fast). "], "states": {"about": "All of these are r²SCAN+rVV10's, unless a key names another method. An atom's number is its place in the cell, and a bonded neighbour is any atom within about 1.3 times the sum of the covalent radii, which at a saddle can be a mere contact. Energies count from the surface before the step, with any arriving gas far away. An imaginary wavenumber is from DFT's curvature along a direction that the optimiser's model gave, so its size is roughly a lower limit. A slab's gap and edges are those of the whole thin slab at its k-points, surface states and underside included, so they aren't the material's own. Where a molecule has no bound empty level, its LUMO is a state of its box. The dipole is the whole cell's, and is positive where its positive end is on top. Bader's charges are from VASP's smooth valence density, in basins that critic2 found, and in tests lay up to 0.23 e from those of our DFT code (about 6% of Si's, and 10% of H's). ", "in_order": [{"state": "the surface before the step", "is": "a minimum", "lengths_Å": {"O107–Hf97": 1.97}, "bonded_neighbours_Å": {"Hf97": "O107 1.97, O73 1.99, O94 2.11, O76 2.24, O103 2.25, O100 2.25", "O107": "Hf97 1.97, Hf83 1.97"}, "bader_charges_e": {"Hf97": 2.62, "O107": -1.21}, "gap_eV": {"r²SCAN+rVV10": 4.52, "HSE06-D3(BJ)": 5.62}, "band_edges_from_the_vacuum_eV": {"r²SCAN+rVV10": {"highest_filled": -6.86, "lowest_empty": -2.34}, "HSE06-D3(BJ)": {"highest_filled": -7.55, "lowest_empty": -1.94}}, "dipole_e_Å": -0.01}, {"state": "the arriving gas", "is": "a molecule of AlC₅H₁₃O", "lengths_Å": {"Al109–C110": 1.94}, "bonded_neighbours_Å": {"Al109": "O121 1.70, C110 1.94, C114 1.95", "C110": "H112 1.09, H113 1.10, H111 1.10, Al109 1.94"}, "bader_charges_e": {"Al109": 2.29, "C110": -0.65}, "homo_lumo_gap_eV": {"r²SCAN+rVV10": 5.95, "HSE06-D3(BJ)": 6.39}}, {"state": "the adsorbed complex", "is": "a minimum off the path, the lowest that was found with the gas whole, which may lie at another site", "energy_eV": -3.5, "lengths_Å": {"Al109–C110": 1.99, "Al109–O107": 1.79, "O121–Hf97": 2.15}, "bonded_neighbours_Å": {"Hf97": "O73 2.10, O94 2.10, O107 2.14, O121 2.15, O76 2.19, O103 2.20, O100 2.27", "O107": "Al109 1.79, Hf83 2.02, Hf97 2.14", "Al109": "O107 1.79, O121 1.86, C114 1.96, C110 1.99", "C110": "H112 1.10, H113 1.10, H111 1.10, Al109 1.99", "O121": "C119 1.44, Al109 1.86, Hf97 2.15"}, "bader_charges_e": {"Hf97": 2.68, "O107": -1.41, "Al109": 2.37, "C110": -0.6, "O121": -1.34, "sum over the atoms from the gas": 0.09}, "gap_eV": {"r²SCAN+rVV10": 3.76, "HSE06-D3(BJ)": 4.75}, "dipole_e_Å": 0.06, "other_bonds_since_the_reactants": "Hf97–O121 formed"}, {"state": "the path's start", "is": "a minimum", "energy_eV": -3.43, "lengths_Å": {"Al109–O107": 1.82, "C110–Hf97": 3.74, "Al109–C110": 1.97, "O107–Hf97": 2.09}, "other_bonds_since_the_reactants": "Hf93–O121 formed"}, {"state": "the saddle", "is": "a saddle", "energy_eV": -2.89, "lengths_Å": {"Al109–O107": 1.77, "C110–Hf97": 2.38, "Al109–C110": 2.39, "O107–Hf97": 2.12}, "angles_deg": {"C110–Al109–O107": 80, "Hf97–O107–Al109": 102, "Al109–C110–Hf97": 79, "O107–Hf97–C110": 74}, "bonded_neighbours_Å": {"Hf97": "O94 2.10, O107 2.12, O73 2.13, O100 2.20, O103 2.21, O76 2.23, C110 2.38", "O107": "Al109 1.77, Hf83 2.03, Hf97 2.12", "Al109": "O107 1.77, O121 1.83, O86 2.27, C114 1.96, C110 2.39", "C110": "H113 1.10, H112 1.10, H111 1.11, Hf97 2.38, Al109 2.39"}, "bader_charges_e": {"Hf97": 2.62, "O107": -1.42, "Al109": 2.41, "C110": -0.55, "sum over the atoms from the gas": 0.25}, "gap_eV": {"r²SCAN+rVV10": 4.03, "HSE06-D3(BJ)": 5.0}, "dipole_e_Å": 0.14, "other_bonds_since_the_reactants": "O86–Al109 and Hf93–O121 formed"}, {"state": "the path's end", "is": "a minimum", "energy_eV": -3.19, "lengths_Å": {"Al109–O107": 1.78, "C110–Hf97": 2.26, "Al109–C110": 3.28, "O107–Hf97": 2.16}, "bonded_neighbours_Å": {"Hf97": "O94 2.11, O107 2.16, O103 2.20, O73 2.22, O100 2.23, O76 2.23, C110 2.26", "O107": "Al109 1.78, Hf83 2.08, Hf97 2.16", "Al109": "O107 1.78, O121 1.80, O86 1.86, C114 1.94", "C110": "H111 1.10, H113 1.10, H112 1.10, Hf97 2.26"}, "bader_charges_e": {"Hf97": 2.6, "O107": -1.43, "Al109": 2.41, "C110": -0.41, "sum over the atoms from the gas": 0.32}, "gap_eV": {"r²SCAN+rVV10": 3.42, "HSE06-D3(BJ)": 4.38}, "dipole_e_Å": 0.04, "other_bonds_since_the_reactants": "O86–Al109 and Hf93–O121 formed"}]}, "structures": {"about": "Positions in Å of the reacting groups and the atoms that hold them, with the vacuum along +z. The slab is periodic in its plane, so two bonded atoms may be printed a cell apart. The minima and saddles are r²SCAN+rVV10's.", "the path's start": "O73 0.43 10.15 12.27; O76 -2.39 10.98 12.59; Hf83 2.12 9.10 13.23; O86 0.87 7.48 13.46; Hf93 -1.14 6.91 13.78; O94 0.77 12.49 13.91; Hf97 -0.60 10.86 13.81; O100 -1.78 9.11 14.20; O103 -1.68 12.72 14.30; O107 0.90 9.78 14.78; Al109 0.55 8.73 16.22; C110 -0.41 9.95 17.44; H111 -0.72 9.53 18.40; H112 -1.33 10.35 16.98; H113 0.21 10.82 17.67; C114 2.22 7.82 16.78; H115 3.08 8.50 16.86; H116 2.53 7.02 16.08; H117 2.12 7.32 17.75; C118 -0.73 5.20 17.10; C119 -1.04 6.68 17.05; C120 -2.51 6.99 17.25; O121 -0.57 7.28 15.81; H122 -0.86 4.82 18.12; H123 0.30 4.99 16.78; H124 -1.42 4.64 16.45; H125 -0.46 7.16 17.86; H126 -2.67 8.08 17.24; H127 -3.12 6.53 16.47; H128 -2.84 6.61 18.22", "the saddle": "O73 0.40 9.98 12.31; O76 -2.40 10.98 12.64; Hf83 2.14 9.09 13.20; O86 0.94 7.49 13.94; Hf93 -1.20 6.84 13.76; O94 0.73 12.47 13.84; Hf97 -0.61 10.86 13.97; O100 -1.69 8.94 13.98; O103 -1.69 12.75 14.32; O107 1.11 9.91 14.74; Al109 0.40 8.67 15.79; C110 -1.06 10.50 16.28; H111 -0.97 9.76 17.10; H112 -2.14 10.67 16.26; H113 -0.60 11.40 16.70; C114 1.63 8.36 17.28; H115 2.66 8.45 16.92; H116 1.53 7.38 17.77; H117 1.53 9.12 18.07; C118 -1.19 5.46 17.38; C119 -1.43 6.93 17.10; C120 -2.90 7.30 17.08; O121 -0.81 7.30 15.84; H122 -1.52 5.21 18.39; H123 -0.12 5.22 17.30; H124 -1.75 4.84 16.67; H125 -0.92 7.52 17.87; H126 -3.03 8.37 16.89; H127 -3.45 6.73 16.32; H128 -3.36 7.07 18.05", "the path's end": "O73 0.40 9.89 12.33; O76 -2.41 10.97 12.65; Hf83 2.13 9.12 13.19; O86 1.02 7.43 14.02; Hf93 -1.25 6.84 13.76; O94 0.74 12.44 13.84; Hf97 -0.66 10.87 14.02; O100 -1.73 8.92 14.01; O103 -1.70 12.79 14.28; O107 1.03 9.79 14.83; Al109 0.77 8.25 15.66; C110 -1.24 10.78 16.21; H111 -1.02 9.86 16.76; H112 -2.31 11.00 16.38; H113 -0.69 11.59 16.71; C114 1.97 7.92 17.15; H115 2.98 8.26 16.92; H116 2.04 6.86 17.44; H117 1.67 8.46 18.05; C118 -1.29 5.59 17.50; C119 -1.43 7.05 17.09; C120 -2.88 7.49 16.96; O121 -0.73 7.26 15.84; H122 -1.73 5.44 18.49; H123 -0.24 5.30 17.53; H124 -1.82 4.95 16.78; H125 -0.93 7.67 17.84; H126 -2.93 8.54 16.65; H127 -3.42 6.87 16.24; H128 -3.38 7.40 17.92"}, "notes_on_the_results": {"doubts": ["Another proposed path, which might be lower, came to nothing in DFT. The path has a hump, at which no saddle was found."]}, "run_times": ["search for the step's paths with the learned potential PET-MAD and D3(BJ) (128 atoms): 8,631 s on 16 vCPUs (AMD EPYC).", "first guesses at the step's saddles with the learned potential PET-MAD and D3(BJ) (128 atoms): 710 s on 16 vCPUs (AMD EPYC).", "searches for saddles and their ends with a learned potential, and not DFT, 3 runs (128 atoms): 42 to 349 s each on one shared H100.", "turning groups about their bonds, with no energies: 2 s on 4 vCPUs (Intel Xeon).", "relaxations with a learned potential, and not DFT, 2 runs (128 atoms): 51 to 67 s each on one shared H100.", "checks of the proposed structures with the learned potential PET-MAD and D3(BJ), 2 runs (128 atoms): 27 to 288 s each on 8 vCPUs (AMD EPYC, Intel Xeon).", "r²SCAN+rVV10 relaxation in VASP, with the learned potential PET-MAD choosing the steps, 9 runs (108 to 128 atoms): 464 to 1,728 s each on 32 vCPUs (AMD EPYC, Intel Xeon).", "r²SCAN+rVV10 single point in VASP, after a rough start in RPBE, 12 runs (108 to 128 atoms): 346 to 1,207 s each on 32 vCPUs (AMD EPYC, Intel Xeon).", "r²SCAN+rVV10 relaxation of a molecule in VASP, with the learned potential PET-MAD choosing the steps (20 atoms): 2,907 s on 8 vCPUs (AMD EPYC).", "r²SCAN+rVV10 single point of a molecule in VASP, after a rough start in RPBE (20 atoms): 180 s on 8 vCPUs (AMD EPYC).", "r²SCAN+rVV10 search for saddles and their ends in VASP, with the learned potential PET-MAD choosing the steps (128 atoms): 21,896 s on 32 vCPUs (Intel Xeon).", "search for the lowest product with the learned potential PET-MAD and D3(BJ) (128 atoms): 1,140 s on 16 vCPUs (AMD EPYC).", "rev-vdW-DF2 single point of a molecule in VASP, after a rough start in RPBE (20 atoms): 233 s on 8 vCPUs (Intel Xeon).", "RPBE single point of a molecule in VASP, after a rough start in RPBE (20 atoms): 55 s on 8 vCPUs (Intel Xeon).", "HSE06-D3(BJ) single point of a molecule in VASP, after a rough start in RPBE (20 atoms): 199 s on 8 vCPUs (Intel Xeon).", "rev-vdW-DF2 single point in VASP, after a rough start in RPBE, 4 runs (108 to 128 atoms): 325 to 629 s each on 16 vCPUs (AMD EPYC).", "RPBE single point in VASP, after a rough start in RPBE, 4 runs (108 to 128 atoms): 239 to 711 s each on 16 vCPUs (AMD EPYC).", "HSE06-D3(BJ) single point in VASP, after a rough start in RPBE, 4 runs (108 to 128 atoms): 1,266 to 1,635 s each on 32 vCPUs (AMD EPYC).", "r²SCAN+rVV10 force constants by finite differences in VASP, 4 runs (108 to 128 atoms): 6,387 to 15,759 s each on 32 vCPUs (AMD EPYC, Intel Xeon).", "r²SCAN+rVV10 force constants by finite differences in VASP (20 atoms): 3,927 s on 8 vCPUs (AMD EPYC)."]}